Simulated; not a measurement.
{"formula": "RbKPb2Bi2", "space_group": "Imm2", "property": "band gap", "method": {"name": "HSE06, without phonons or spin–orbit coupling, but for the values that name the coupling", "program": "dft", "known_error": "In our tests HSE06 closed several narrow gaps, of up to 0.3 eV, and an optical one of 0.75 eV. A zero can also be false where the real crystal has a lower symmetry."}, "structure": {"cell": {"a": 6.673, "b": 6.765, "c": 9.727}, "sites": [["Rb", "2a", 0, 0, 0], ["K", "2b", 0, 0.5, 0.2482], ["Pb", "4c", 0.2585, 0, 0.3654], ["Bi", "4d", 0, 0.2627, 0.6376]], "relaxed_in": "r²SCAN+rVV10", "starting_structure": "a calculated one, made by putting other elements into a structure from the Materials Project or the Crystallography Open Database and relaxing it with the learned potential PET-OMat"}, "values": {"band_gap_eV": 0.0, "band_gap_with_spin_orbit_eV": 0.0}, "ground_state": {"method": "r²SCAN+rVV10", "program": "dft", "energy_above_hull_meV_per_atom": 8, "band_gap_eV": 0.0, "band_gap_with_spin_orbit_eV": 0.0, "magnetic_order": "none"}, "notes_on_the_results": {"notes": ["The valence and conduction bands overlap, by at least 0.41 eV.", "When HSE06 is made self-consistent with spin–orbit coupling, any gap is still under 0.05 eV."]}, "run_times": {"this_property": ["HSE06 single point with band energies (6 atoms, 4×4×4 k-mesh, bands at 8 k-points): 23 s on 16 vCPUs (AMD EPYC).", "HSE06+SOC single point with band energies (6 atoms, 4×4×4 k-mesh, bands at 2 k-points): 2.7 min on 16 vCPUs (AMD EPYC).", "Together these used 49 vCPU-minutes."]}}